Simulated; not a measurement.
{"formula": "Y3Co7Ga2", "space_group": "R-3m", "property": "Bader charges", "method": {"name": "r²SCAN, with Bader's analysis of the density", "program": "our DFT code", "known_error": "In our tests on over 100 crystals, our DFT code's and VASP's mean charges of an element differed by 0.01 e in the median, and by about 0.3 e at most, in perchlorates, where our DFT code's match a calculation with all the electrons."}, "notes": ["Sites are numbered by element in the order of the structure's list, and are given only where an element's atoms differ by 0.05 e or more.", "A Bader charge is not an oxidation state: in a salt it's usually smaller, and in an alloy it also counts how the atoms share the space.", "Our own script averages the atoms' charges, and gives any maximum of the density on a bond between two like atoms of a non-metal or metalloid to those atoms.", "Electrons between the atoms, as in an electride, count as an atom's unless the density has a maximum there.", "The remaining notes are on the crystal's structure and ground state.", "r²SCAN puts the magnetic metals Cr, Fe and Co too low in energy beside many of their compounds, so one that has been made can seem unstable, most of all where that element is among its competing phases.", "r²SCAN can give a metal moments that are too large, or that the real one lacks, and can choose the wrong order."], "structure": {"cell": {"a": 5.158, "c": 23.656}, "sites": [["Y", "3a", 0, 0, 0], ["Y", "6c", 0, 0, 0.1403], ["Co", "3b", 0, 0, 0.5], ["Co", "18h", 0.1643, 0.8357, 0.4165], ["Ga", "6c", 0, 0, 0.3312]], "relaxed_in": "r²SCAN", "starting_structure": "a calculated one from the Alexandria database"}, "values": {"mean_charges_e": {"Y": 1.55, "Co": -0.6, "Ga": -0.23}, "charges_of_unlike_sites_e": {"Y1": 1.62, "Y2": 1.52}, "mean_basin_volumes_Å3": {"Y": 14.7, "Co": 15.4, "Ga": 14.9}}, "ground_state": {"method": "r²SCAN", "program": "our DFT code", "energy_above_hull_meV_per_atom": 84, "magnetic_order": "antiferromagnetic"}, "run_times": {"this_property": ["Our DFT code, r²SCAN single point with Bader charges (24 atoms, 256 k-points, spin-polarised): 65 s on 16 vCPUs (AMD EPYC)."]}}